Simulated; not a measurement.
{"formula": "Eu3Ir4Ge4", "space_group": "I-43m", "property": "altermagnetism and spin splitting", "method": {"name": "r²SCAN", "program": "dft", "known_error": "Its classing of a given order agreed with a second analysis for all 137 antiferromagnets in our tests, so it is as sure as the calculated order and structure."}, "notes": ["These values belong to the calculated collinear order, which may well not be the real one, and another order would have others.", "The values leave out spin–orbit coupling.", "The remaining notes are on the crystal's structure and ground state.", "r²SCAN puts Eu's filled 4f levels too high, which narrows the gap of a compound of divalent Eu or closes it, and its volume can be 5% too small.", "r²SCAN can choose the wrong magnetic order in a metal."], "caution": "The crystal's structure or ground state is in some doubt; see the notes after the results.", "values": {"is_altermagnet": false, "largest_spin_moment_within_a_sphere_μB": 6.76}, "structure": {"cell": {"a": 7.649}, "sites": [["Eu", "6b", 0, 0.5, 0.5], ["Ir", "8c", 0.1324, 0.1324, 0.1324], ["Ge", "8c", 0.3117, 0.3117, 0.3117]], "relaxed_in": "r²SCAN", "starting_structure": "a calculated one from the Materials Project"}, "ground_state": {"method": "r²SCAN", "program": "dft", "energy_above_hull_meV_per_atom": 7, "magnetic_order": "antiferromagnetic", "kind_of_order_is_decided_in_this_method": false}, "notes_on_the_results": {"notes": ["In the calculated order, spins are opposed in 1/3 of the Eu–Eu pairs at 3.82 Å and in 2/3 at 5.41 Å. The real crystal's pattern can be another.", "It isn't an altermagnet, since a translation takes one spin's atoms to the other's, which makes the two spins' bands the same at every k-point. None of the orders that were searched is one.", "The remaining notes are on the crystal's structure and ground state.", "The magnetic order is undecided, since the lowest states are too close to rank with confidence.", "Spin–orbit coupling takes the ground state's density of states at the Fermi level from 0.76 to 1.02 per eV per atom. So large a change may come from a sharp peak, and is then unreliable."]}}